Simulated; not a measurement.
{"formula": "CaCo3P2", "space_group": "C2/m", "property": "electric field gradients and quadrupole couplings", "method": {"name": "r²SCAN", "program": "dft", "known_error": "In our tests on 74 crystals, none a known magnet or with a U, 83 quadrupole couplings lay typically 10% from the measured ones, but small ones can be far off, and in four salts with nearly degenerate d orbitals Fe's Mössbauer splittings were mostly 1.6 to 3 times too large."}, "notes": ["The gradients are for atoms at rest. Vzz is the tensor's principal value of largest size. A coupling is the size of eQVzz/h, for the isotope's tabulated quadrupole moment Q (Stone, IAEA, INDC(NDS)-0833, 2021). A site's number counts its element's sites in the structure's order.", "The gradients are those of the magnetic state, whose order, uneven filling of the orbitals or slight distortion can give a site a gradient or an asymmetry that the structure's symmetry forbids. Where it makes a site's atoms differ, the largest is given. An NQR line leaves out the hyperfine field of that order, which would split it.", "The remaining notes are on the crystal's structure and ground state.", "r²SCAN puts the magnetic metals Cr, Fe and Co too low in energy beside many of their compounds, so one that has been made can seem unstable, most of all where that element is among its competing phases.", "r²SCAN can give a metal moments that are too large, or that the real one lacks, and can choose the wrong order."], "caution": "Some of these results are doubtful; see the notes after them.", "structure": {"cell": {"a": 14.29, "b": 3.677, "c": 6.825, "beta": 114.44}, "sites": [["Ca", "4i", 0.1534, 0, 0.0628], ["Co", "4i", 0.0398, 0, 0.3722], ["Co", "4i", 0.3177, 0, 0.5668], ["Co", "4i", 0.4118, 0, 0.3448], ["P", "4i", 0.1866, 0, 0.6548], ["P", "4i", 0.4789, 0, 0.8116]], "relaxed_in": "r²SCAN", "starting_structure": "a calculated one from the Alexandria database"}, "values": {"sites": {"Ca": {"Vzz_1e21_V_per_m2": -1.54, "asymmetry": 0.44, "isotope": "43Ca", "quadrupole_coupling_size_MHz": 1.52, "highest_NQR_line_MHz": 0.319}, "Co1": {"Vzz_1e21_V_per_m2": -0.59, "asymmetry": 0.4, "Vzz_axis": "at 64° to its shortest bond (to P)", "isotope": "59Co", "quadrupole_coupling_size_MHz": 5.99, "highest_NQR_line_MHz": 1.26}, "Co2": {"Vzz_1e21_V_per_m2": -2.22, "asymmetry": 0.3, "Vzz_axis": "towards a neighbouring P", "isotope": "59Co", "quadrupole_coupling_size_MHz": 22.5, "highest_NQR_line_MHz": 4.79}, "Co3": {"Vzz_1e21_V_per_m2": 1.67, "asymmetry": 0.67, "Vzz_axis": "along b", "isotope": "59Co", "quadrupole_coupling_size_MHz": 17.0, "highest_NQR_line_MHz": 3.46}, "P1": {"Vzz_1e21_V_per_m2": -1.18, "asymmetry": 1.0}, "P2": {"Vzz_1e21_V_per_m2": 6.17, "asymmetry": 0.12}}}, "ground_state": {"method": "r²SCAN", "program": "dft", "energy_above_hull_meV_per_atom": 64, "magnetic_order": "ferromagnetic"}, "notes_on_the_results": {"notes": ["By Löwdin's projections, Co1's d orbitals hold 7.97 electrons, and dxy + dx²−y² − (dxz + dyz)/2 − dz² is −0.08, with z along the axis of Vzz; Co2's d orbitals hold 8.00 electrons, and dxy + dx²−y² − (dxz + dyz)/2 − dz² is +0.06, with z along the axis of Vzz; Co3's d orbitals hold 7.92 electrons, and dxy + dx²−y² − (dxz + dyz)/2 − dz² is +0.08, with z along the axis of Vzz. These counts move charge from anions to cations, so they compare only between sites with like neighbours, and to about 0.03 electron. A positive imbalance makes Vzz more positive, but uneven p orbitals, which aren't counted, often outweigh it.", "At Ca, P1 and P2, a coarser mesh of k-points may change the gradient by up to a quarter, or by 0.04 × 10²¹ V/m² where it is small.", "Where the asymmetry is near 1, Vzz's sign and axis say little.", "The remaining notes are on the crystal's structure and ground state.", "Another structure of this formula, one from Alexandria in space group C2/m too but with its atoms arranged differently, lies 17 meV per atom below the crystal."]}, "run_times": {"this_property": ["r²SCAN single point with electric field gradients, 2 runs (12 atoms, spin-polarised): 93 s (648 k-points) and 4.7 min (1,296 k-points) on 16 vCPUs (Intel Xeon).", "r²SCAN single point (12 atoms, 768 k-points, spin-polarised): 2.5 min on 16 vCPUs (Intel Xeon).", "Together these used 2.3 vCPU-hours."]}}